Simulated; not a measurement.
{"formula": "Gd2O2Se", "space_group": "P-3m1", "property": "lattice thermal conductivity", "of": {"temperature_K": 600}, "method": {"name": "the phonons' Boltzmann equation with three-phonon, four-phonon and isotope scattering but none by spins, and wave-like tunnelling between branches, on forces from r²SCAN", "program": "The DFT code, phono3py 4.13 and FourPhonon 1.3, with our own scripts for the force constants", "known_error": "In our test of r²SCAN near 300 K on 44 crystals that are bonded in three dimensions, it lay typically 13% above single crystals' measured values and 50% above polycrystals', and one in ten was off by a factor of 2. None of those was a metal or a magnet, or held hydrogen."}, "notes": ["The conductivity is a mean over directions, for the perfect lattice as it is at 0 K, whether or not that survives to this temperature.", "The force constants were fitted to the forces in 68 randomly displaced supercells, with Born charges found by perturbation theory with PBEsol, on the crystal as relaxed in that.", "The strongest bonds set the cubic forces' share, which says little of a loosely held atom.", "The carriers' medians are weighted by the heat that each mode carries, and that of the free path needn't be the product of the other two. These medians follow whichever modes still carry the heat, so more scattering can raise them.", "Branches are counted from the lowest at each wavevector.", "The phonons' mesh has 2,601 wavevectors, and a listed mode's share of the heat is that of all its equivalent wavevectors together. The modes nearest Γ also stand for the longer waves that the mesh misses, so their shares, and those of the lowest frequencies, depend on the mesh.", "Tunnelling between branches is in the conductivity, and is left out of the shares of the heat and of the medians.", "The heat capacity and the diffusivity too are the vibrations' alone.", "Wavevectors q are in the reciprocal axes of the conventional cell.", "The remaining notes are on the crystal's structure and ground state.", "The gap in r²SCAN is typically 20 to 30% too narrow, by our tests.", "r²SCAN can choose the wrong magnetic order, or give one to a crystal that really has none."], "caution": "The crystal's structure or ground state is in some doubt; see the notes after the results.", "structure": {"cell": {"a": 3.891, "c": 6.878}, "sites": [["Gd", "2d", "1/3", "2/3", 0.2898], ["O", "2d", "1/3", "2/3", 0.6251], ["Se", "1a", 0, 0, 0]], "relaxed_in": "r²SCAN", "starting_structure": "a measured one from the Crystallography Open Database"}, "values": {"conductivity_W_per_m_K": 6.1, "conductivity_by_axis_W_per_m_K": {"a": 6.8, "b": 6.8, "c": 4.6}, "isotopically_pure_conductivity_W_per_m_K": 6.2, "conductivity_in_100_nm_grains_W_per_m_K": 4.6, "conductivity_by_axis_within_one_100_nm_grain_W_per_m_K": {"a": 5.2, "b": 5.2, "c": 3.3}, "frequency_below_which_heat_is_carried_in_100_nm_grains_cm-1": {"50%": 86, "90%": 143}, "percent_of_heat_by_the_lowest_three_branches_in_100_nm_grains": 76, "lattice_thermal_diffusivity_mm2_per_s": 2.7, "isochoric_heat_capacity_MJ_per_m3_K": 2.22, "heat_carriers": {"median_free_path_nm": 20, "median_speed_km_per_s": 2.4, "median_lifetime_ps": 8.9, "percent_of_heat_capacity_that_carries_half_the_heat": 3.0}, "frequency_below_which_heat_is_carried_cm-1": {"50%": 77, "90%": 132}, "percent_of_heat_by_frequency_cm-1": {"0 to 20": 2, "20 to 40": 19, "40 to 60": 16, "60 to 80": 16, "80 to 100": 21, "100 to 120": 11, "120 to 140": 6, "140 to 160": 4, "over 160": 5}, "percent_of_heat_by_branch": {"1": 29, "2": 25, "3": 26, "4": 7, "5": 4, "6": 2, "7 to 15": 6}, "modes_that_carry_the_most_heat": [{"branch": 3, "at": "q = (1/17, 0, 0)", "equivalent_wavevectors": 6, "frequency_cm-1": 29, "speed_km_per_s": 4.8, "lifetime_ps": 50, "percent_of_heat": 3.9}, {"branch": 3, "at": "q = (1/17, 0, 1/9)", "equivalent_wavevectors": 6, "frequency_cm-1": 40, "speed_km_per_s": 4.9, "lifetime_ps": 25, "percent_of_heat": 1.7}, {"branch": 2, "at": "q = (0, 1/17, 1/9)", "equivalent_wavevectors": 6, "frequency_cm-1": 22, "speed_km_per_s": 2.7, "lifetime_ps": 66, "percent_of_heat": 1.4}, {"branch": 3, "at": "q = (0, 0, 1/9)", "equivalent_wavevectors": 2, "frequency_cm-1": 26, "speed_km_per_s": 4.9, "lifetime_ps": 52, "percent_of_heat": 1.4}, {"branch": 1, "at": "q = (1/17, 0, 0)", "equivalent_wavevectors": 6, "frequency_cm-1": 15, "speed_km_per_s": 2.6, "lifetime_ps": 57, "percent_of_heat": 1.2}, {"branch": 1, "at": "q = (0, 1/17, 1/9)", "equivalent_wavevectors": 6, "frequency_cm-1": 21, "speed_km_per_s": 2.7, "lifetime_ps": 60, "percent_of_heat": 1.2}, {"branch": 3, "at": "q = (1/17, 1/17, 1/9)", "equivalent_wavevectors": 12, "frequency_cm-1": 56, "speed_km_per_s": 4.6, "lifetime_ps": 11, "percent_of_heat": 1.1}, {"branch": 3, "at": "q = (1/17, 1/17, 0)", "equivalent_wavevectors": 6, "frequency_cm-1": 49, "speed_km_per_s": 4.7, "lifetime_ps": 20, "percent_of_heat": 1.1}], "heat_capacity_weighted_anharmonic_linewidth_percent_of_frequency": 2.8, "cubic_forces_at_classical_thermal_displacements_percent_of_harmonic": 21, "four_phonon_percent_of_heat_carrying_phonons_scattering": 10, "tunnelling_percent_of_conductivity": 3}, "ground_state": {"method": "r²SCAN", "program": "dft", "energy_above_hull_meV_per_atom": 0, "magnetic_order": "antiferromagnetic"}, "notes_on_the_results": {"notes": ["The forces are those of the antiferromagnetic state that was calculated, at 0 K. Its spins then have less symmetry than the crystal, so the fit averages the force constants over their domains, and misses the harmonic forces by 1.0%. Heat that the spins carry is left out, and so is their scattering of phonons. That scattering would lower the lattice's part, above all where the spins are disordered. In our test at 300 K, MnF₂, MnO and MnTe, and NiO and Fe₂O₃ with a U, came out at 0.7 to 1.4 times their measured conductivities, but Cr₂O₃ at 3.4 times.", "The conductivity would be 14% higher without four-phonon scattering, and 2% lower in the relaxation-time approximation.", "Our own correction for the longest sound waves, which phono3py's mesh samples poorly, gives 6% of the conductivity.", "The grains' walls are taken to scatter every phonon. The conductivity in grains includes 0.17 W/(m K) of tunnelling, which was calculated again with the walls' scattering added to the modes' widths. The values by axis within one grain include tunnelling.", "By the fitted force constants, the lowest optical mode at Γ is 103 cm⁻¹, moving the atoms mostly perpendicular to c, with 98% of its kinetic energy on Gd; and the lowest mode of the waves that double the cell, at A, is 60 cm⁻¹, moving the atoms mostly perpendicular to c, with 93% of its kinetic energy on Gd. A mode can be low because its atoms are heavy, so these shares needn't show which atom is held most loosely.", "A separate calculation of its harmonic spectrum, by frozen waves, found no imaginary mode at its own wavevectors.", "The remaining notes are on the crystal's structure and ground state.", "Learned potentials relaxed some other structures of this formula and put them higher, and DFT didn't calculate them, so one may still be lower."]}, "run_times": {"this_property": ["Drawing of randomly displaced supercells: 1 s on 4 vCPUs (AMD EPYC).", "r²SCAN single point, 50 runs (spin-polarised): from 19 s (50 atoms, 4 k-points) to 40 s (50 atoms, 2×2×2 k-mesh) on 16 vCPUs (AMD EPYC), summing to 22 min.", "r²SCAN single point, 22 runs (spin-polarised): from 34 s (30 atoms, 2×2×2 k-mesh) to 52 s (40 atoms, 4 k-points) on 4 vCPUs (AMD EPYC), summing to 16 min.", "PBEsol single point, 2 runs (10 atoms, spin-polarised): 9 s (48 k-points) and 24 s (240 k-points) on 4 vCPUs (AMD EPYC).", "PBEsol relaxation (10 atoms, 48 k-points, spin-polarised, 6 steps): 17 s on 4 vCPUs (AMD EPYC).", "PBEsol single point with band energies (10 atoms, 240 k-points, bands at 104 k-points, spin-polarised): 13 s on 16 vCPUs (AMD EPYC).", "PBEsol single point with band energies (10 atoms, 240 k-points, bands at 10 k-points, spin-polarised): 21 s on 4 vCPUs (AMD EPYC).", "PBEsol DFPT permittivity and Born charges with their ground state (10 atoms, 80 k-points, further k-points of its own for the field's response, spin-polarised): 28 s on 16 vCPUs (AMD EPYC).", "phono3py and FourPhonon, phonon Boltzmann transport with three-phonon scattering and randomly sampled four-phonon processes, after a fit of force constants to given forces (5 atoms, 2,601 three-phonon q-points): 2.9 min on 16 vCPUs (AMD EPYC).", "Together these used 7.9 vCPU-hours."]}}